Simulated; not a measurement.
{"formula": "Ni3Al", "space_group": "Pm-3m", "property": "relaxed structure and ground state", "method": {"name": "PBE", "program": "VASP 6.6.1", "in_general": "The crystal is relaxed with density functional theory in VASP, a plane-wave PAW code, using PBE, a GGA functional, with spin. DFT starts from a learned potential's guess (PET-MAD or PET-OMat) where that lies near the starting structure, and from the starting structure too where the guess goes far. A few collinear magnetic orders are tried wherever a moment survives, and the relaxation keeps the starting symmetry unless such an order lowers it. All this is at 0 K, for perfectly ordered crystals, without zero-point energy, spin–orbit coupling, a Hubbard U or long-range dispersion forces. VASP gives the energies, forces and stresses, and our own optimiser moves the atoms and the cell, with the stress corrected for the finite cutoff."}, "caution": "Some of these results are doubtful; see the notes after them.", "structure": {"cell": {"a": 3.568}, "sites": [["Ni", "3c", 0, 0.5, 0.5], ["Al", "1a", 0, 0, 0]], "relaxed_in": "PBE", "starting_structure": "a calculated one from the Materials Project", "before_relaxation": {"space_group": "Pm-3m", "cell": {"a": 3.523}, "sites": [["Ni", "3c", 0, 0.5, 0.5], ["Al", "1a", 0, 0, 0]]}}, "values": {"volume_Å3_per_atom": 11.36, "density_g_per_cm3": 7.42, "formation_energy_eV_per_atom": -0.433, "band_gap_eV": 0.0, "magnetic_order": "ferromagnetic", "net_spin_moment_μB_per_formula_unit": 0.75, "largest_atomic_spin_moment_μB": 0.28}, "notes_on_the_results": {"notes": ["Relaxed Ni₃Al: space group Pm-3m, 4 atoms in the primitive cell, 11.36 Å³ per atom, 7.42 g/cm³", "Neighbours: Ni has 8 Ni at 2.52 Å and 4 Al at 2.52 Å [cuboctahedron]. Al has 12 Ni at 2.52 Å [cuboctahedron]. The shortest Al–Al distance is 3.57 Å.", "Formation energy: −0.433 eV per atom, from ferromagnetic fcc Ni (space group Fm-3m) and fcc Al (space group Fm-3m).", "Magnetism: ferromagnetic, with a net moment of 0.75 μB per formula unit (μ₀M = 0.193 T). The moments within atomic spheres, whose radii are about 0.4 of each atom's shortest bond and so grow with it, are Ni 0.28 μB. DFT often gives a metal weak moments that the real one lacks, so these may not be real.", "This is the lowest state found from seven collinear starts. On the structure relaxed from parallel spins, rougher runs with fewer k-points give the states these energies in meV per Ni: parallel, 0; no moments, +7.6. With each relaxed and with the full k-points, the best other state lies 7.6 meV per Ni higher.", "Band gap (PBE): none, so it is a metal. The density of states at the Fermi level, averaged over about 0.1 eV, is 0.82 per eV per atom. Its spin polarisation is 63%, in favour of the minority spin."]}, "run_times": {"this_calculation": ["VASP, PBE single point, 10 runs (light settings): from 8 s (4 atoms, 500 k-points) to 70 s (8 atoms, 432 k-points, spin-polarised) on 16 vCPUs, summing to 5.4 min.", "The learned potential PET-OMat, finite-difference Hessian to precondition DFT's relaxation, 4 runs (4 atoms): 6 to 8 s each on 4 vCPUs (AMD EPYC), summing to 28 s.", "VASP, PBE relaxation, 4 runs (4 atoms, 2 steps): from 15 s (500 k-points) to 65 s (2,916 k-points, spin-polarised) on 16 vCPUs, summing to 2.4 min.", "VASP, PBE single point with band energies (4 atoms, 2,916 k-points, bands at 118 k-points, spin-polarised): 59 s on 16 vCPUs (AMD EPYC).", "Together these used 2.4 vCPU-hours."]}}